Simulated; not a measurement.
{"material": "NiB on 6H-SiC(0001)", "family": "contacts to silicon carbide", "design": {"semiconductor": "6H-SiC", "face": "(0001)", "contact": "NiB"}, "name": "NiB on 6H-SiC(0001)", "semiconductor": "6H-SiC", "semiconductor_face": "(0001)", "contact": "NiB", "contact_structure": "relaxed from COD 9008947", "contact_space_group": "Cmcm", "spin": "none, so any magnetic order is left out", "terminating_element": null, "segregated_element": null, "method": "Periodic cells of alternating semiconductor and contact, each with two interfaces and its own orientation of the contact, which takes the strain. The learned potential PET-MAD chose each cell's endings and arrangement. Our DFT code then relaxed all but the semiconductor's middle in r²SCAN (PAW, 480 eV). A barrier joins r²SCAN's Fermi level to the bulk's HSE06 band edges through the electrostatic potential in that middle, with spin–orbit coupling in the valence edge. It is the named face's, and the interface energy is the mean of that face's and the opposite one's. The interface energy is against the bulk semiconductor and the strained contact, whose strain energy is the learned potential's, at the chemical potentials given, which are in the middle of any range that is left free, and against the pure element for any added atoms. That with no reservoir has each cell at the potentials that favour it least, of those that the two crystals allow. A relaxation has settled once its forces are under 0.12 eV/Å and the next step promises under 0.03 eV, or once they are under 0.35 eV/Å and two steps have gained under 0.03 eV.", "check_against_measurements": {"summary": "This method failed its comparison with measurements on such contacts. Against 8 published barriers of cleanly laid or reacted contacts on bare 6H-SiC, it was 0.39 eV off (root mean square), and 0.18 eV too high on average. Seven more, on oxygen-covered 3C-SiC, were 0.71 eV too low. Over all 15, the difference between two contacts was 0.51 eV off, which is worse than the 0.41 eV of predicting none, and had the right sign in only 12 of 23 pairs that differ by 0.2 eV or more. Most compounds, and interface energies, are unchecked. The calculated gaps are 0.11 to 0.14 eV under the measured ones in Hara's thesis (Kyoto University). So these values are this method's, and aren't known to be a real contact's.", "properties": {}}, "notes": ["on this polar face the barrier is rough, as the potential's slope in the semiconductor's middle is followed in a straight line to the face", "every interface is clean and at 0 K; the search lets the outer 3 to 4 Å of each crystal mix, which for a reactive metal can take up most or all of the contact, as that may be only 11 Å thick", "the search is short and can miss the lowest arrangement, and the barriers have no image lowering or band bending", "the k-mesh is shifted to leave out the zone's centre, so states at a band's very edge aren't sampled; a negative barrier means that the Fermi level lies in the band, and its size is rough", "VASP supplied the band edges' small steps from the k-mesh to the true extrema, and the spin–orbit shift", "the search could add or remove outer atoms, so the element that meets the contact needn't be the one that usually ends this face"], "electron_barrier_eV": 1.5, "hole_barrier_eV": 1.4, "hse06_band_gap_eV": 2.91, "interface_energy_J_per_m2": 1.45, "interface_energy_with_no_reservoir_J_per_m2": 2.0, "values_are": "means over the cells", "cells_without_a_result": 0, "barrier_standard_error_eV": 0.14, "barrier_standard_error_is": "from these cells' scatter", "chemical_potentials_against_the_elements_eV": {"Si": -0.36, "C": -0.36, "Ni": -0.25, "B": -0.25}, "cells": [{"contact_face": "(021)", "contact_strains_percent": [0.2, -4.6], "area_angstrom2": 65.6, "formula": "C64B48Ni60Si72", "electron_barrier_eV": 1.7, "hole_barrier_eV": 1.21, "interface_energy_J_per_m2": 1.31, "rough_electron_barrier_at_the_opposite_face_eV": 0.52, "k_mesh": [4, 4, 1], "largest_force_eV_per_angstrom": 0.09, "relaxation_settled": true, "thickest_mixed_layer_angstrom": 0.0, "contact_atoms": 108, "contact_atoms_over_3.6_angstrom_from_the_semiconductors": 73, "structure_from_the_learned_potential": {"lattice_angstrom": [[-6.153, 0.0, 0.0], [3.077, -10.658, 0.0], [-1.243, 0.645, 35.536]], "species": ["Ni", "Ni", "Ni", "Ni", "Ni", "Ni", "Ni", "Ni", "Ni", "Ni", "B", "B", "B", "B", "B", "B", "B", "B", "Ni", "Ni", "Ni", "Ni", "Ni", "Ni", "Ni", "Ni", "Ni", "Ni", "Si", "Si", "Si", "Si", "Si", "Si", "Si", "Si", "C", "C", "C", "C", "C", "C", "C", "C", "Si", "Si", "Si", "Si", "Si", "Si", "Si", "Si", "C", "C", "C", "C", "C", "C", "C", "C", "Si", "Si", "Si", "Si", "Si", "Si", "Si", "Si", "C", "C", "C", "C", "C", "C", "C", "C", "Si", "Si", "Si", "Si", "Si", "Si", "Si", "Si", "C", "C", "C", "C", "C", "C", "C", "C", "Si", "Si", "Si", "Si", "Si", "Si", "Si", "Si", "C", "C", "C", "C", "C", "C", "C", "C", "Si", "Si", "Si", "Si", "Si", "Si", "Si", "Si", "C", "C", "C", "C", "C", "C", "C", "C", "Si", "Si", "Si", "Si", "Si", "Si", "Si", "Si", "C", "C", "C", "C", "C", "C", "C", "C", "Si", "Si", "Si", "Si", "Si", "Si", "Si", "Si", "C", "C", "C", "C", "C", "C", "C", "C", "Si", "Si", "Si", "Si", "Si", "Si", "Si", "Si", "Ni", "Ni", "Ni", "Ni", "Ni", "Ni", "Ni", "Ni", "Ni", "Ni", "B", "B", "B", "B", "B", "B", "B", "B", "B", "B", "Ni", "Ni", "Ni", "Ni", "Ni", "Ni", "Ni", "Ni", "Ni", "Ni", "B", "B", "B", "B", "B", "B", "B", "B", "B", "B", "Ni", "Ni", "Ni", "Ni", "Ni", "Ni", "Ni", "Ni", "Ni", "Ni", "B", "B", "B", "B", "B", "B", "B", "B", "B", "B", "Ni", "Ni", "Ni", "Ni", "Ni", "Ni", "Ni", "Ni", "Ni", "Ni", "B", "B", "B", "B", "B", "B", "B", "B", "B", "B"], "cartesian_positions_angstrom": [[-1.609, -3.88, -13.758], [2.099, -8.123, -13.744], [-3.395, -1.789, -13.719], [0.196, -6.058, -13.684], [-2.197, -10.359, -13.665], [1.518, -10.656, -13.544], [0.32, -2.216, -13.531], [-0.362, -8.638, -13.513], [-4.093, -4.328, -13.485], [-2.254, -6.389, -13.498], [-1.641, -2.038, -12.737], [-4.193, -6.278, -12.701], [-2.272, -8.406, -12.694], [0.14, -4.142, -12.685], [-0.339, -10.616, -12.67], [2.651, -9.556, -12.202], [-1.155, -5.323, -12.198], [-4.65, -1.139, -12.186], [-0.366, -0.94, -11.541], [-1.097, -7.29, -11.448], [-1.309, -3.43, -11.33], [-3.802, -7.711, -11.314], [0.682, -5.515, -11.263], [0.916, -9.749, -11.251], [-4.893, -2.969, -11.216], [-2.983, -5.319, -11.188], [-1.595, -9.797, -11.163], [-2.9, -1.481, -11.142], [-3.087, -3.458, -9.872], [-4.8, -1.015, -9.848], [-0.213, -8.578, -9.796], [-1.32, -5.912, -9.76], [-3.292, -9.202, -9.746], [-4.283, -6.34, -9.639], [-1.502, -0.642, -9.65], [0.051, -3.885, -9.631], [-3.068, -3.536, -7.933], [-4.654, -0.907, -7.928], [-0.042, -8.845, -7.913], [-1.508, -6.192, -7.872], [-3.11, -8.905, -7.869], [1.593, -6.234, -7.817], [-1.561, -0.893, -7.821], [0.029, -3.574, -7.808], [-0.046, -10.644, -7.277], [-1.575, -7.977, -7.255], [-1.539, -2.674, -7.24], [-4.596, -2.662, -7.238], [-3.036, -5.301, -7.227], [1.522, -8.015, -7.222], [-0.01, -0.011, -7.213], [0.032, -5.35, -7.189], [-1.554, -7.989, -5.362], [-3.065, -5.318, -5.346], [-4.604, -2.661, -5.352], [1.528, -8.002, -5.345], [0.012, -5.338, -5.325], [-1.537, -2.668, -5.354], [-3.094, 0.007, -5.376], [-0.001, -0.005, -5.34], [-3.082, -8.884, -4.711], [1.55, -6.222, -4.707], [0.006, -3.552, -4.713], [-0.015, -8.881, -4.717], [-1.535, -6.218, -4.708], [-3.071, -3.548, -4.707], [-4.616, -0.887, -4.711], [-1.548, -0.887, -4.721], [-3.077, -8.882, -2.831], [1.538, -6.217, -2.831], [0.0, -3.553, -2.831], [0.0, -8.882, -2.831], [-1.538, -6.217, -2.831], [-3.077, -3.553, -2.831], [-4.615, -0.888, -2.831], [-1.538, -0.888, -2.831], [1.538, -9.77, -2.204], [0.0, -7.105, -2.204], [-1.538, -4.441, -2.204], [-1.538, -9.77, -2.204], [-3.077, -7.105, -2.204], [-4.615, -4.441, -2.204], [0.0, -1.776, -2.204], [-3.077, -1.776, -2.204], [1.538, -9.77, -0.317], [0.0, -7.105, -0.317], [-1.538, -4.441, -0.317], [-1.538, -9.77, -0.317], [-3.077, -7.105, -0.317], [-4.615, -4.441, -0.317], [0.0, -1.776, -0.317], [-3.077, -1.776, -0.317], [-1.538, -7.993, 0.314], [-3.077, -5.329, 0.314], [-4.615, -2.664, 0.314], [1.538, -7.993, 0.314], [0.0, -5.329, 0.314], [-1.538, -2.664, 0.314], [-3.077, 0.0, 0.314], [0.0, 0.0, 0.314], [-1.538, -7.993, 2.206], [-3.077, -5.329, 2.206], [-4.615, -2.664, 2.206], [1.538, -7.993, 2.206], [0.0, -5.329, 2.206], [-1.538, -2.664, 2.206], [-3.077, 0.0, 2.206], [0.0, 0.0, 2.206], [1.538, -9.77, 2.831], [0.0, -7.105, 2.831], [-1.538, -4.441, 2.831], [-1.538, -9.77, 2.831], [-3.077, -7.105, 2.831], [-4.615, -4.441, 2.831], [0.0, -1.776, 2.831], [-3.077, -1.776, 2.831], [1.539, -9.77, 4.717], [0.0, -7.103, 4.719], [-1.539, -4.439, 4.717], [-1.538, -9.768, 4.719], [-3.077, -7.104, 4.721], [-4.616, -4.441, 4.719], [0.0, -1.778, 4.716], [-3.076, -1.775, 4.716], [-3.078, -8.881, 5.35], [1.537, -6.217, 5.354], [0.0, -3.554, 5.351], [0.002, -8.879, 5.348], [-1.539, -6.214, 5.349], [-3.078, -3.552, 5.347], [-4.616, -0.889, 5.345], [-1.536, -0.889, 5.347], [-4.617, -0.889, 7.228], [-3.081, -3.551, 7.231], [-1.534, -0.888, 7.233], [0.004, -8.875, 7.236], [-3.079, -8.88, 7.238], [-1.54, -6.212, 7.237], [-0.0, -3.556, 7.241], [1.537, -6.218, 7.246], [-3.078, -0.001, 7.848], [-1.541, -7.99, 7.859], [-1.542, -2.667, 7.861], [-3.081, -5.323, 7.869], [-6.148, 0.001, 7.873], [-4.617, -2.662, 7.871], [-0.001, -5.329, 7.878], [1.543, -7.991, 7.887], [-3.081, -0.0, 9.731], [-1.548, -7.984, 9.75], [-1.547, -2.665, 9.76], [-4.62, -2.662, 9.771], [-6.141, -0.004, 9.774], [-3.088, -5.314, 9.77], [-0.008, -5.331, 9.796], [1.544, -7.995, 9.809], [-0.017, -8.887, 10.377], [-1.545, -0.884, 10.383], [-1.562, -6.211, 10.402], [-3.091, -3.54, 10.428], [-4.606, -0.889, 10.432], [-0.013, -3.543, 10.436], [-3.063, -8.887, 10.457], [1.54, -6.2, 10.479], [-4.2, -4.64, 12.497], [-2.343, -6.731, 12.553], [0.067, -2.51, 12.553], [-0.506, -8.872, 12.605], [-0.54, -5.03, 12.608], [-1.77, -0.382, 12.603], [-2.428, -2.961, 12.681], [1.319, -7.115, 12.708], [-4.276, -0.788, 12.724], [-3.014, -9.255, 12.741], [-4.235, -2.702, 13.311], [0.062, -0.549, 13.323], [-0.539, -6.941, 13.332], [-2.367, -4.839, 13.333], [1.301, -9.078, 13.342], [0.652, -3.892, 13.893], [-3.664, -5.992, 13.932], [-1.201, -1.763, 13.935], [-1.812, -8.112, 13.965], [0.028, -10.268, 13.963], [-1.238, -3.736, 14.787], [0.585, -5.84, 14.794], [-3.079, -1.6, 14.792], [-1.852, -10.116, 14.805], [-3.711, -7.977, 14.813], [-5.53, -1.98, 14.959], [1.854, -10.494, 14.975], [-3.697, -4.107, 14.969], [-0.004, -8.357, 14.999], [-1.863, -6.233, 15.002], [-1.275, -1.845, 15.773], [-0.046, -10.369, 15.79], [0.562, -3.967, 15.765], [-1.905, -8.229, 15.794], [-3.765, -6.089, 15.78], [-2.536, -2.995, 16.314], [-4.379, -0.867, 16.318], [-0.698, -5.122, 16.323], [-3.153, -9.388, 16.327], [1.146, -7.25, 16.33], [-0.129, -0.733, 17.113], [1.1, -9.257, 17.128], [-4.442, -2.865, 17.113], [-0.757, -7.124, 17.134], [-2.607, -4.989, 17.126], [1.1, -5.371, 17.336], [-0.737, -3.239, 17.32], [-3.207, -7.496, 17.337], [-2.577, -1.114, 17.33], [-1.348, -9.636, 17.33], [-2.644, -3.119, 18.13], [-4.486, -0.983, 18.131], [-0.812, -5.246, 18.133], [-3.256, -9.51, 18.138], [1.045, -7.375, 18.146], [-3.898, -4.266, 18.676], [0.422, -2.132, 18.668], [-2.062, -6.395, 18.68], [-1.42, -0.006, 18.67], [-0.194, -8.524, 18.678], [-1.476, -2.018, 19.475], [-0.253, -10.523, 19.474], [0.346, -4.129, 19.462], [-2.104, -8.398, 19.47], [-3.965, -6.268, 19.501], [-0.266, -6.631, 19.69], [-2.105, -4.525, 19.682], [1.608, -8.788, 19.7], [-3.932, -2.378, 19.67], [-5.775, -0.253, 19.684], [-4.026, -4.366, 20.499], [0.338, -2.274, 20.495], [-2.154, -6.525, 20.515], [-1.519, -0.133, 20.484], [-0.307, -8.624, 20.49], [0.851, -5.517, 21.032], [-0.937, -3.436, 21.023], [-3.39, -7.68, 21.036], [-2.765, -1.28, 21.012], [-1.545, -9.812, 21.026]]}, "structure_relaxed_in_r2scan": {"lattice_angstrom": [[-6.153, 0.0, 0.0], [3.077, -10.658, 0.0], [-1.218, 0.645, 35.532]], "species": ["Ni", "Ni", "Ni", "Ni", "Ni", "Ni", "Ni", "Ni", "Ni", "Ni", "B", "B", "B", "B", "B", "B", "B", "B", "Ni", "Ni", "Ni", "Ni", "Ni", "Ni", "Ni", "Ni", "Ni", "Ni", "Si", "Si", "Si", "Si", "Si", "Si", "Si", "Si", "C", "C", "C", "C", "C", "C", "C", "C", "Si", "Si", "Si", "Si", "Si", "Si", "Si", "Si", "C", "C", "C", "C", "C", "C", "C", "C", "Si", "Si", "Si", "Si", "Si", "Si", "Si", "Si", "C", "C", "C", "C", "C", "C", "C", "C", "Si", "Si", "Si", "Si", "Si", "Si", "Si", "Si", "C", "C", "C", "C", "C", "C", "C", "C", "Si", "Si", "Si", "Si", "Si", "Si", "Si", "Si", "C", "C", "C", "C", "C", "C", "C", "C", "Si", "Si", "Si", "Si", "Si", "Si", "Si", "Si", "C", "C", "C", "C", "C", "C", "C", "C", "Si", "Si", "Si", "Si", "Si", "Si", "Si", "Si", "C", "C", "C", "C", "C", "C", "C", "C", "Si", "Si", "Si", "Si", "Si", "Si", "Si", "Si", "C", "C", "C", "C", "C", "C", "C", "C", "Si", "Si", "Si", "Si", "Si", "Si", "Si", "Si", "Ni", "Ni", "Ni", "Ni", "Ni", "Ni", "Ni", "Ni", "Ni", "Ni", "B", "B", "B", "B", "B", "B", "B", "B", "B", "B", "Ni", "Ni", "Ni", "Ni", "Ni", "Ni", "Ni", "Ni", "Ni", "Ni", "B", "B", "B", "B", "B", "B", "B", "B", "B", "B", "Ni", "Ni", "Ni", "Ni", "Ni", "Ni", "Ni", "Ni", "Ni", "Ni", "B", "B", "B", "B", "B", "B", "B", "B", "B", "B", "Ni", "Ni", "Ni", "Ni", "Ni", "Ni", "Ni", "Ni", "Ni", "Ni", "B", "B", "B", "B", "B", "B", "B", "B", "B", "B"], "cartesian_positions_angstrom": [[-1.638, -3.903, -13.742], [2.076, -8.141, -13.722], [-3.396, -1.837, -13.688], [0.189, -6.077, -13.687], [-2.205, -10.36, -13.669], [1.527, -10.67, -13.545], [0.313, -2.217, -13.542], [-0.365, -8.626, -13.517], [-4.1, -4.352, -13.464], [-2.261, -6.392, -13.504], [-1.622, -2.067, -12.728], [-4.209, -6.293, -12.692], [-2.29, -8.395, -12.696], [0.124, -4.161, -12.71], [-0.335, -10.625, -12.683], [2.651, -9.559, -12.21], [-1.169, -5.338, -12.218], [-4.638, -1.127, -12.191], [-0.368, -0.975, -11.539], [-1.123, -7.288, -11.436], [-1.308, -3.471, -11.287], [-3.867, -7.73, -11.271], [0.615, -5.409, -11.182], [0.95, -9.818, -11.226], [-4.899, -2.927, -11.212], [-3.015, -5.368, -11.199], [-1.578, -9.787, -11.177], [-2.892, -1.51, -11.132], [-3.117, -3.485, -9.87], [-4.807, -0.991, -9.842], [-0.166, -8.586, -9.829], [-1.326, -5.871, -9.782], [-3.287, -9.237, -9.755], [-4.317, -6.334, -9.642], [-1.484, -0.686, -9.644], [0.078, -3.796, -9.608], [-3.076, -3.534, -7.934], [-4.652, -0.904, -7.921], [-0.029, -8.84, -7.933], [-1.498, -6.174, -7.888], [-3.105, -8.906, -7.875], [1.597, -6.226, -7.817], [-1.554, -0.895, -7.816], [0.025, -3.565, -7.789], [-0.04, -10.642, -7.288], [-1.565, -7.971, -7.283], [-1.548, -2.673, -7.239], [-4.593, -2.654, -7.234], [-3.034, -5.294, -7.238], [1.532, -8.009, -7.232], [-0.007, -0.008, -7.211], [0.034, -5.34, -7.192], [-1.551, -7.983, -5.371], [-3.061, -5.315, -5.347], [-4.601, -2.655, -5.343], [1.531, -8.0, -5.345], [0.016, -5.335, -5.322], [-1.535, -2.666, -5.347], [-3.089, 0.013, -5.375], [0.004, -0.001, -5.333], [-3.079, -8.881, -4.717], [1.552, -6.221, -4.713], [0.009, -3.549, -4.714], [-0.013, -8.878, -4.724], [-1.533, -6.216, -4.714], [-3.069, -3.547, -4.708], [-4.611, -0.884, -4.713], [-1.545, -0.884, -4.724], [-3.077, -8.882, -2.831], [1.538, -6.217, -2.831], [0.0, -3.553, -2.831], [0.0, -8.882, -2.831], [-1.538, -6.217, -2.831], [-3.077, -3.553, -2.831], [-4.615, -0.888, -2.831], [-1.538, -0.888, -2.831], [1.538, -9.77, -2.204], [0.0, -7.105, -2.204], [-1.538, -4.441, -2.204], [-1.538, -9.77, -2.204], [-3.077, -7.105, -2.204], [-4.615, -4.441, -2.204], [0.0, -1.776, -2.204], [-3.077, -1.776, -2.204], [1.538, -9.77, -0.317], [0.0, -7.105, -0.317], [-1.538, -4.441, -0.317], [-1.538, -9.77, -0.317], [-3.077, -7.105, -0.317], [-4.615, -4.441, -0.317], [0.0, -1.776, -0.317], [-3.077, -1.776, -0.317], [-1.538, -7.993, 0.314], [-3.077, -5.329, 0.314], [-4.615, -2.664, 0.314], [1.538, -7.993, 0.314], [0.0, -5.329, 0.314], [-1.538, -2.664, 0.314], [-3.077, 0.0, 0.314], [0.0, 0.0, 0.314], [-1.538, -7.993, 2.206], [-3.077, -5.329, 2.206], [-4.615, -2.664, 2.206], [1.538, -7.993, 2.206], [0.0, -5.329, 2.206], [-1.538, -2.664, 2.206], [-3.077, 0.0, 2.206], [0.0, 0.0, 2.206], [1.538, -9.77, 2.831], [0.0, -7.105, 2.831], [-1.538, -4.441, 2.831], [-1.538, -9.77, 2.831], [-3.077, -7.105, 2.831], [-4.615, -4.441, 2.831], [0.0, -1.776, 2.831], [-3.077, -1.776, 2.831], [1.541, -9.771, 4.715], [0.002, -7.106, 4.715], [-1.536, -4.441, 4.712], [-1.535, -9.769, 4.715], [-3.075, -7.106, 4.716], [-4.613, -4.443, 4.715], [0.003, -1.778, 4.714], [-3.073, -1.776, 4.712], [-3.074, -8.882, 5.354], [1.54, -6.219, 5.355], [0.002, -3.554, 5.351], [0.005, -8.88, 5.353], [-1.536, -6.215, 5.35], [-3.074, -3.551, 5.345], [-4.612, -0.888, 5.347], [-1.534, -0.888, 5.351], [-4.609, -0.891, 7.224], [-3.073, -3.552, 7.222], [-1.53, -0.889, 7.234], [0.009, -8.88, 7.237], [-3.071, -8.885, 7.236], [-1.535, -6.214, 7.232], [0.005, -3.556, 7.236], [1.542, -6.22, 7.242], [-3.074, -0.002, 7.866], [-1.535, -7.99, 7.87], [-1.538, -2.668, 7.866], [-3.075, -5.322, 7.872], [-6.138, -0.002, 7.881], [-4.608, -2.663, 7.872], [0.004, -5.33, 7.88], [1.552, -7.994, 7.891], [-3.077, 0.002, 9.755], [-1.536, -7.981, 9.757], [-1.542, -2.666, 9.762], [-4.608, -2.662, 9.754], [-6.131, -0.006, 9.768], [-3.076, -5.312, 9.758], [0.004, -5.33, 9.787], [1.559, -7.995, 9.796], [0.002, -8.874, 10.398], [-1.529, -0.881, 10.388], [-1.552, -6.204, 10.416], [-3.09, -3.544, 10.443], [-4.609, -0.9, 10.457], [0.003, -3.54, 10.424], [-3.054, -8.892, 10.467], [1.552, -6.204, 10.464], [-4.225, -4.597, 12.491], [-2.35, -6.723, 12.541], [0.057, -2.488, 12.538], [-0.523, -8.866, 12.598], [-0.553, -5.033, 12.651], [-1.78, -0.351, 12.59], [-2.44, -2.935, 12.674], [1.308, -7.106, 12.692], [-4.287, -0.785, 12.737], [-3.029, -9.251, 12.751], [-4.246, -2.689, 13.288], [0.048, -0.536, 13.294], [-0.55, -6.952, 13.309], [-2.391, -4.828, 13.289], [1.279, -9.066, 13.317], [0.626, -3.885, 13.893], [-3.682, -5.988, 13.913], [-1.228, -1.75, 13.918], [-1.836, -8.112, 13.958], [0.002, -10.267, 13.957], [-1.264, -3.715, 14.78], [0.571, -5.844, 14.799], [-3.101, -1.598, 14.794], [-1.878, -10.109, 14.815], [-3.737, -7.965, 14.818], [-5.552, -1.959, 14.931], [1.838, -10.482, 14.962], [-3.715, -4.099, 14.944], [-0.012, -8.352, 14.984], [-1.872, -6.214, 14.97], [-1.293, -1.833, 15.765], [-0.064, -10.364, 15.778], [0.539, -3.962, 15.75], [-1.926, -8.22, 15.777], [-3.774, -6.087, 15.764], [-2.548, -2.991, 16.308], [-4.387, -0.866, 16.317], [-0.709, -5.12, 16.313], [-3.163, -9.38, 16.327], [1.14, -7.248, 16.33], [-0.141, -0.734, 17.099], [1.086, -9.262, 17.11], [-4.457, -2.867, 17.071], [-0.771, -7.122, 17.097], [-2.618, -4.992, 17.096], [1.098, -5.365, 17.33], [-0.74, -3.229, 17.316], [-3.209, -7.494, 17.34], [-2.579, -1.105, 17.334], [-1.354, -9.629, 17.33], [-2.655, -3.113, 18.126], [-4.49, -0.99, 18.131], [-0.819, -5.249, 18.128], [-3.263, -9.51, 18.143], [1.03, -7.374, 18.142], [-3.894, -4.264, 18.665], [0.432, -2.141, 18.664], [-2.051, -6.4, 18.68], [-1.411, -0.005, 18.677], [-0.196, -8.526, 18.675], [-1.479, -2.027, 19.459], [-0.249, -10.537, 19.451], [0.345, -4.148, 19.435], [-2.11, -8.412, 19.461], [-3.965, -6.272, 19.473], [-0.248, -6.639, 19.707], [-2.098, -4.515, 19.681], [1.612, -8.773, 19.709], [-3.918, -2.377, 19.695], [-5.754, -0.258, 19.696], [-4.025, -4.369, 20.483], [0.345, -2.294, 20.479], [-2.148, -6.531, 20.499], [-1.508, -0.128, 20.474], [-0.305, -8.632, 20.481], [0.868, -5.524, 21.029], [-0.922, -3.446, 21.019], [-3.382, -7.674, 21.043], [-2.746, -1.282, 21.003], [-1.52, -9.822, 21.032]]}}, {"contact_face": "(130)", "contact_strains_percent": [3.8, -6.5], "area_angstrom2": 32.8, "formula": "C36B23Ni29Si40", "electron_barrier_eV": 1.76, "hole_barrier_eV": 1.15, "interface_energy_J_per_m2": 1.18, "rough_electron_barrier_at_the_opposite_face_eV": 0.5, "k_mesh": [6, 6, 1], "largest_force_eV_per_angstrom": 0.075, "relaxation_settled": true, "thickest_mixed_layer_angstrom": 0.0, "contact_atoms": 52, "contact_atoms_over_3.6_angstrom_from_the_semiconductors": 35, "structure_from_the_learned_potential": {"lattice_angstrom": [[6.153, 0.0, 0.0], [-3.077, 5.329, 0.0], [-1.538, -2.177, 37.617]], "species": ["B", "B", "Ni", "Ni", "Ni", "Ni", "B", "B", "B", "Ni", "Ni", "Ni", "Ni", "Si", "Si", "Si", "Si", "C", "C", "C", "C", "Si", "Si", "Si", "Si", "C", "C", "C", "C", "Si", "Si", "Si", "Si", "C", "C", "C", "C", "Si", "Si", "Si", "Si", "C", "C", "C", "C", "Si", "Si", "Si", "Si", "C", "C", "C", "C", "Si", "Si", "Si", "Si", "C", "C", "C", "C", "Si", "Si", "Si", "Si", "C", "C", "C", "C", "Si", "Si", "Si", "Si", "C", "C", "C", "C", "Si", "Si", "Si", "Si", "C", "C", "C", "C", "Si", "Si", "Si", "Si", "Ni", "Ni", "Ni", "B", "B", "Ni", "Ni", "B", "B", "Ni", "Ni", "Ni", "Ni", "B", "B", "B", "B", "Ni", "Ni", "Ni", "Ni", "B", "B", "B", "B", "Ni", "Ni", "Ni", "Ni", "B", "B", "B", "B", "Ni", "Ni", "Ni", "Ni", "B", "B"], "cartesian_positions_angstrom": [[-1.536, 3.025, -15.875], [1.541, 2.95, -15.805], [-1.535, 5.036, -15.737], [1.542, 5.002, -15.714], [-0.041, 1.662, -15.476], [3.124, 1.662, -15.476], [0.003, 3.668, -15.14], [3.079, 3.668, -15.139], [4.618, 0.994, -14.287], [1.537, 2.864, -13.704], [-1.537, 2.936, -13.701], [-0.021, 5.147, -13.622], [3.102, 5.146, -13.622], [1.54, 0.971, -12.36], [4.612, 0.95, -12.278], [3.051, 3.464, -12.206], [0.028, 3.467, -12.205], [1.538, 0.893, -10.432], [4.615, 0.893, -10.388], [0.001, 3.548, -10.359], [3.075, 3.548, -10.36], [-1.539, 4.454, -9.764], [3.067, 1.766, -9.752], [0.009, 1.766, -9.753], [1.538, 4.445, -9.746], [-1.538, 4.445, -7.883], [3.074, 1.771, -7.876], [0.001, 1.771, -7.877], [1.538, 4.444, -7.873], [-1.539, 2.665, -7.24], [1.538, 2.663, -7.233], [0.001, -0.001, -7.23], [3.075, -0.001, -7.229], [-0.0, -0.001, -5.345], [4.614, 2.664, -5.351], [3.075, -0.001, -5.344], [1.537, 2.664, -5.347], [1.538, 4.44, -4.714], [3.076, 1.777, -4.715], [-1.539, 4.439, -4.714], [-0.001, 1.776, -4.716], [1.538, 4.441, -2.831], [3.077, 1.776, -2.831], [-1.538, 4.441, -2.831], [0.0, 1.776, -2.831], [0.0, 3.553, -2.204], [1.538, 0.888, -2.204], [3.077, 3.553, -2.204], [4.615, 0.888, -2.204], [0.0, 3.553, -0.317], [1.538, 0.888, -0.317], [3.077, 3.553, -0.317], [4.615, 0.888, -0.317], [0.0, 0.0, 0.314], [4.615, 2.664, 0.314], [3.077, 0.0, 0.314], [1.538, 2.664, 0.314], [0.0, 0.0, 2.206], [4.615, 2.664, 2.206], [3.077, 0.0, 2.206], [1.538, 2.664, 2.206], [0.0, 3.553, 2.831], [1.538, 0.888, 2.831], [3.077, 3.553, 2.831], [4.615, 0.888, 2.831], [0.001, 3.553, 4.723], [1.538, 0.889, 4.718], [3.077, 3.553, 4.723], [4.616, 0.888, 4.718], [1.538, 4.444, 5.351], [3.076, 1.773, 5.347], [-1.538, 4.443, 5.35], [-0.0, 1.775, 5.348], [3.076, 1.772, 7.232], [-0.0, 1.775, 7.236], [1.539, 4.449, 7.241], [-1.539, 4.448, 7.24], [4.61, 2.669, 7.853], [1.543, 2.669, 7.853], [3.076, 5.33, 7.882], [-0.0, 5.33, 7.888], [1.548, 2.667, 9.735], [4.602, 2.667, 9.736], [3.073, 5.321, 9.763], [-0.002, 5.329, 9.8], [-0.001, 1.841, 10.342], [3.075, 1.784, 10.433], [-1.51, 4.406, 10.445], [1.507, 4.406, 10.448], [0.004, 0.139, 11.802], [3.081, 2.207, 12.666], [0.004, 2.27, 12.702], [1.561, 0.996, 12.869], [4.602, 0.995, 12.872], [-1.401, 4.261, 12.884], [1.41, 4.258, 12.884], [3.081, 3.684, 14.055], [0.004, 3.648, 14.176], [0.005, 0.342, 14.373], [3.083, 0.358, 14.406], [4.601, 2.294, 14.686], [1.563, 2.294, 14.686], [-1.534, 4.331, 14.922], [1.544, 4.331, 14.922], [3.082, 1.62, 16.027], [0.005, 1.61, 16.008], [0.006, 3.633, 16.298], [3.083, 3.65, 16.273], [4.622, 0.265, 16.536], [1.543, 0.265, 16.535], [1.545, 2.28, 16.782], [4.618, 2.28, 16.782], [0.004, 4.908, 17.921], [3.081, 4.911, 17.929], [0.006, 1.601, 18.159], [3.083, 1.591, 18.174], [1.552, 3.551, 18.414], [-1.54, 3.551, 18.414], [1.537, 0.241, 18.671], [4.626, 0.241, 18.672], [0.004, 2.872, 19.789], [3.081, 2.853, 19.805], [3.081, 4.877, 20.074], [0.005, 4.898, 20.027], [1.526, 1.509, 20.309], [4.638, 1.509, 20.31], [-1.533, 3.529, 20.551], [1.542, 3.529, 20.551]]}, "structure_relaxed_in_r2scan": {"lattice_angstrom": [[6.153, 0.0, 0.0], [-3.077, 5.329, 0.0], [-1.529, -2.121, 37.608]], "species": ["B", "B", "Ni", "Ni", "Ni", "Ni", "B", "B", "B", "Ni", "Ni", "Ni", "Ni", "Si", "Si", "Si", "Si", "C", "C", "C", "C", "Si", "Si", "Si", "Si", "C", "C", "C", "C", "Si", "Si", "Si", "Si", "C", "C", "C", "C", "Si", "Si", "Si", "Si", "C", "C", "C", "C", "Si", "Si", "Si", "Si", "C", "C", "C", "C", "Si", "Si", "Si", "Si", "C", "C", "C", "C", "Si", "Si", "Si", "Si", "C", "C", "C", "C", "Si", "Si", "Si", "Si", "C", "C", "C", "C", "Si", "Si", "Si", "Si", "C", "C", "C", "C", "Si", "Si", "Si", "Si", "Ni", "Ni", "Ni", "B", "B", "Ni", "Ni", "B", "B", "Ni", "Ni", "Ni", "Ni", "B", "B", "B", "B", "Ni", "Ni", "Ni", "Ni", "B", "B", "B", "B", "Ni", "Ni", "Ni", "Ni", "B", "B", "B", "B", "Ni", "Ni", "Ni", "Ni", "B", "B"], "cartesian_positions_angstrom": [[-1.538, 2.984, -15.832], [1.539, 2.935, -15.802], [-1.538, 4.999, -15.708], [1.539, 4.996, -15.692], [-0.016, 1.628, -15.487], [3.099, 1.628, -15.487], [0.004, 3.649, -15.134], [3.075, 3.649, -15.137], [4.617, 1.042, -14.315], [1.542, 2.84, -13.653], [-1.541, 2.94, -13.649], [-0.014, 5.175, -13.612], [3.092, 5.176, -13.614], [1.539, 0.947, -12.358], [4.617, 0.918, -12.292], [3.044, 3.524, -12.203], [0.033, 3.516, -12.206], [1.539, 0.897, -10.426], [4.616, 0.9, -10.4], [0.003, 3.551, -10.357], [3.075, 3.551, -10.355], [-1.537, 4.46, -9.764], [3.068, 1.768, -9.758], [0.01, 1.769, -9.758], [1.539, 4.452, -9.75], [-1.538, 4.448, -7.877], [3.076, 1.775, -7.874], [0.001, 1.775, -7.874], [1.538, 4.448, -7.87], [-1.538, 2.667, -7.242], [1.538, 2.666, -7.238], [0.002, 0.003, -7.233], [3.075, 0.003, -7.232], [0.0, 0.001, -5.345], [4.615, 2.666, -5.35], [3.077, 0.001, -5.345], [1.538, 2.666, -5.348], [1.538, 4.442, -4.714], [3.077, 1.778, -4.716], [-1.538, 4.441, -4.714], [-0.0, 1.778, -4.716], [1.538, 4.441, -2.831], [3.077, 1.776, -2.831], [-1.538, 4.441, -2.831], [0.0, 1.776, -2.831], [0.0, 3.553, -2.204], [1.538, 0.888, -2.204], [3.077, 3.553, -2.204], [4.615, 0.888, -2.204], [0.0, 3.553, -0.317], [1.538, 0.888, -0.317], [3.077, 3.553, -0.317], [4.615, 0.888, -0.317], [0.0, 0.0, 0.314], [4.615, 2.664, 0.314], [3.077, 0.0, 0.314], [1.538, 2.664, 0.314], [0.0, 0.0, 2.206], [4.615, 2.664, 2.206], [3.077, 0.0, 2.206], [1.538, 2.664, 2.206], [0.0, 3.553, 2.831], [1.538, 0.888, 2.831], [3.077, 3.553, 2.831], [4.615, 0.888, 2.831], [0.0, 3.554, 4.716], [1.538, 0.89, 4.71], [3.077, 3.554, 4.715], [4.615, 0.889, 4.71], [1.539, 4.445, 5.351], [3.077, 1.775, 5.346], [-1.539, 4.445, 5.351], [-0.0, 1.776, 5.347], [3.077, 1.773, 7.224], [0.0, 1.776, 7.227], [1.54, 4.448, 7.236], [-1.539, 4.448, 7.235], [4.611, 2.668, 7.858], [1.543, 2.668, 7.858], [3.077, 5.333, 7.879], [0.0, 5.332, 7.888], [1.551, 2.661, 9.734], [4.603, 2.662, 9.734], [3.077, 5.327, 9.763], [0.001, 5.327, 9.789], [0.0, 1.84, 10.355], [3.077, 1.774, 10.452], [-1.506, 4.405, 10.431], [1.508, 4.404, 10.432], [0.002, 0.105, 11.799], [3.08, 2.21, 12.661], [0.003, 2.244, 12.701], [1.578, 0.995, 12.804], [4.582, 0.994, 12.808], [-1.384, 4.262, 12.888], [1.392, 4.259, 12.888], [3.081, 3.66, 14.051], [0.004, 3.615, 14.177], [0.001, 0.31, 14.379], [3.083, 0.331, 14.439], [4.596, 2.282, 14.692], [1.562, 2.279, 14.692], [-1.533, 4.315, 14.912], [1.539, 4.311, 14.912], [3.078, 1.603, 16.04], [0.002, 1.608, 16.009], [-0.001, 3.626, 16.316], [3.077, 3.633, 16.29], [4.628, 0.242, 16.527], [1.532, 0.243, 16.525], [1.543, 2.267, 16.784], [4.614, 2.267, 16.785], [0.004, 4.919, 17.913], [3.081, 4.918, 17.918], [0.003, 1.618, 18.173], [3.081, 1.609, 18.188], [1.544, 3.555, 18.413], [-1.542, 3.556, 18.415], [1.536, 0.252, 18.665], [4.626, 0.252, 18.665], [0.007, 2.891, 19.795], [3.084, 2.869, 19.817], [3.088, 4.896, 20.066], [0.011, 4.919, 20.027], [1.53, 1.525, 20.29], [4.636, 1.524, 20.293], [-1.53, 3.545, 20.556], [1.548, 3.545, 20.554]]}}, {"contact_face": "(001)", "contact_strains_percent": [4.8, -2.2], "area_angstrom2": 65.6, "formula": "C72B52Ni63Si80", "electron_barrier_eV": 1.14, "hole_barrier_eV": 1.77, "interface_energy_J_per_m2": 1.42, "rough_electron_barrier_at_the_opposite_face_eV": 1.17, "k_mesh": [4, 4, 1], "largest_force_eV_per_angstrom": 0.107, "relaxation_settled": true, "thickest_mixed_layer_angstrom": 0.0, "contact_atoms": 115, "contact_atoms_over_3.6_angstrom_from_the_semiconductors": 80, "structure_from_the_learned_potential": {"lattice_angstrom": [[-1.538, 7.993, 0.0], [-7.692, -2.664, 0.0], [-2.885, 2.605, 39.258]], "species": ["B", "Ni", "Ni", "Ni", "B", "Ni", "B", "B", "B", "Ni", "Ni", "B", "Ni", "Ni", "Ni", "Ni", "Ni", "Ni", "B", "B", "B", "B", "B", "B", "Ni", "Ni", "Ni", "B", "Ni", "Ni", "Ni", "Ni", "Si", "Si", "Si", "Si", "Si", "Si", "Si", "Si", "C", "C", "C", "C", "C", "C", "C", "C", "Si", "Si", "Si", "Si", "Si", "Si", "Si", "Si", "C", "C", "C", "C", "C", "C", "C", "C", "Si", "Si", "Si", "Si", "Si", "Si", "Si", "Si", "C", "C", "C", "C", "C", "C", "C", "C", "Si", "Si", "Si", "Si", "Si", "Si", "Si", "Si", "C", "C", "C", "C", "C", "C", "C", "C", "Si", "Si", "Si", "Si", "Si", "Si", "Si", "Si", "C", "C", "C", "C", "C", "C", "C", "C", "Si", "Si", "Si", "Si", "Si", "Si", "Si", "Si", "C", "C", "C", "C", "C", "C", "C", "C", "Si", "Si", "Si", "Si", "Si", "Si", "Si", "Si", "C", "C", "C", "C", "C", "C", "C", "C", "Si", "Si", "Si", "Si", "Si", "Si", "Si", "Si", "C", "C", "C", "C", "C", "C", "C", "C", "Si", "Si", "Si", "Si", "Si", "Si", "Si", "Si", "C", "C", "C", "C", "C", "C", "C", "C", "Si", "Si", "Si", "Si", "Si", "Si", "Si", "Si", "Ni", "Ni", "B", "B", "B", "Ni", "Ni", "Ni", "Ni", "Ni", "Ni", "B", "B", "B", "Ni", "B", "B", "B", "Ni", "Ni", "Ni", "Ni", "Ni", "B", "B", "Ni", "B", "Ni", "B", "Ni", "B", "Ni", "B", "Ni", "Ni", "B", "B", "B", "B", "B", "B", "Ni", "Ni", "Ni", "Ni", "Ni", "Ni", "B", "B", "B", "B", "B", "B", "Ni", "Ni", "Ni", "Ni", "Ni", "Ni", "B", "B", "B", "B", "B", "B", "Ni", "Ni", "Ni", "Ni", "Ni", "Ni", "B", "B", "B", "B", "B", "B", "Ni", "Ni", "Ni", "Ni", "Ni", "Ni"], "cartesian_positions_angstrom": [[-4.898, 1.69, -16.631], [-2.755, 1.629, -16.613], [-6.366, 6.075, -16.604], [-6.596, 0.261, -16.596], [-3.123, -0.528, -16.596], [-4.552, 3.853, -16.581], [-6.719, 3.919, -16.564], [-1.05, 3.019, -16.548], [-6.982, -1.879, -16.54], [-2.502, 7.386, -16.518], [-8.392, 2.51, -16.5], [-2.849, 5.248, -16.495], [-6.209, 2.416, -15.244], [-4.458, 0.206, -15.244], [-4.259, 6.021, -15.224], [-2.374, 3.728, -15.2], [-8.039, 4.658, -15.182], [-0.597, 1.58, -15.181], [-2.36, 0.18, -15.135], [-4.095, 2.361, -15.144], [-5.924, 4.61, -15.103], [-6.15, -1.253, -15.059], [-7.913, 0.968, -15.043], [-1.992, 5.94, -14.984], [-4.69, 3.79, -13.751], [-6.428, 0.241, -13.717], [-1.18, -0.395, -13.692], [-4.992, 1.767, -13.704], [-2.93, 1.508, -13.683], [-8.044, 2.396, -13.636], [-6.362, 5.948, -13.63], [-2.845, 5.275, -13.329], [-6.518, 3.79, -12.42], [-4.471, 0.383, -12.338], [-4.509, 6.378, -12.34], [-2.766, 3.377, -12.264], [-6.536, -1.78, -12.236], [-1.362, 6.454, -12.175], [-7.955, 0.7, -12.154], [-1.328, 1.183, -12.15], [-6.182, 3.582, -10.495], [-4.61, 0.833, -10.459], [-4.593, 6.216, -10.419], [-3.063, 3.508, -10.39], [-6.192, -1.754, -10.348], [-1.53, 6.235, -10.328], [-7.692, 0.895, -10.322], [-1.534, 0.894, -10.315], [-4.614, 4.43, -9.846], [-6.138, 1.787, -9.844], [-4.615, -0.912, -9.765], [-3.095, 1.747, -9.758], [-3.079, 7.106, -9.735], [-7.685, 4.457, -9.734], [-1.547, 4.442, -9.732], [-7.697, -0.874, -9.67], [-4.618, 4.438, -7.924], [-6.142, 1.785, -7.922], [-4.613, -0.893, -7.878], [-3.089, 1.768, -7.872], [-3.079, 7.104, -7.858], [-1.546, 4.44, -7.858], [-7.684, 4.442, -7.858], [-7.694, -0.885, -7.816], [-4.62, 2.67, -7.254], [-7.684, 2.659, -7.245], [-3.088, 5.324, -7.24], [-6.144, 5.325, -7.241], [-6.145, 0.012, -7.238], [-3.081, -0.003, -7.23], [-1.552, 2.663, -7.22], [-9.228, 5.323, -7.215], [-6.15, 0.006, -5.347], [-7.69, 2.66, -5.351], [-3.078, -0.0, -5.342], [-4.618, 2.667, -5.355], [-6.15, 5.329, -5.349], [-0.0, -0.004, -5.334], [-1.545, 2.663, -5.337], [-3.083, 5.326, -5.348], [-7.691, -0.886, -4.718], [-1.54, 4.441, -4.72], [-4.615, -0.888, -4.718], [-6.152, 1.779, -4.718], [-7.688, 4.438, -4.719], [-3.079, 7.103, -4.716], [-3.082, 1.777, -4.717], [-4.617, 4.44, -4.718], [-7.692, -0.888, -2.831], [-1.538, 4.441, -2.831], [-4.615, -0.888, -2.831], [-6.153, 1.776, -2.831], [-7.692, 4.441, -2.831], [-3.077, 7.105, -2.831], [-3.077, 1.776, -2.831], [-4.615, 4.441, -2.831], [-1.538, 0.888, -2.204], [-3.077, 3.553, -2.204], [-6.153, -1.776, -2.204], [-7.692, 0.888, -2.204], [-1.538, 6.217, -2.204], [-4.615, 6.217, -2.204], [-4.615, 0.888, -2.204], [-6.153, 3.553, -2.204], [-1.538, 0.888, -0.317], [-3.077, 3.553, -0.317], [-6.153, -1.776, -0.317], [-7.692, 0.888, -0.317], [-1.538, 6.217, -0.317], [-4.615, 6.217, -0.317], [-4.615, 0.888, -0.317], [-6.153, 3.553, -0.317], [-6.153, 0.0, 0.314], [-7.692, 2.664, 0.314], [-3.077, 0.0, 0.314], [-4.615, 2.664, 0.314], [-6.153, 5.329, 0.314], [0.0, 0.0, 0.314], [-1.538, 2.664, 0.314], [-3.077, 5.329, 0.314], [-6.153, 0.0, 2.206], [-7.692, 2.664, 2.206], [-3.077, 0.0, 2.206], [-4.615, 2.664, 2.206], [-6.153, 5.329, 2.206], [0.0, 0.0, 2.206], [-1.538, 2.664, 2.206], [-3.077, 5.329, 2.206], [-1.538, 0.888, 2.831], [-3.077, 3.553, 2.831], [-6.153, -1.776, 2.831], [-7.692, 0.888, 2.831], [-1.538, 6.217, 2.831], [-4.615, 6.217, 2.831], [-4.615, 0.888, 2.831], [-6.153, 3.553, 2.831], [-1.541, 0.889, 4.72], [-3.081, 3.554, 4.722], [-6.15, -1.775, 4.721], [-7.691, 0.888, 4.718], [-1.537, 6.222, 4.722], [-4.612, 6.217, 4.723], [-4.614, 0.886, 4.722], [-6.154, 3.555, 4.72], [-7.692, -0.891, 5.341], [-1.539, 4.442, 5.339], [-4.61, -0.892, 5.351], [-6.153, 1.778, 5.341], [-7.689, 4.446, 5.351], [-3.076, 7.108, 5.351], [-3.08, 1.777, 5.348], [-4.62, 4.443, 5.353], [-1.539, 4.442, 7.221], [-6.153, 1.78, 7.229], [-7.691, -0.895, 7.228], [-3.081, 1.78, 7.244], [-3.077, 7.109, 7.247], [-4.604, -0.893, 7.25], [-4.625, 4.446, 7.251], [-7.688, 4.448, 7.248], [-6.152, -0.005, 7.835], [-7.697, 2.668, 7.845], [-1.53, 2.667, 7.85], [-4.621, 2.672, 7.865], [-3.075, 5.325, 7.86], [-3.073, 0.007, 7.878], [-9.227, 5.326, 7.876], [-6.159, 5.33, 7.907], [-6.155, -0.015, 9.714], [-7.703, 2.656, 9.74], [-1.509, 2.666, 9.744], [-3.064, 5.308, 9.745], [-4.62, 2.677, 9.764], [-3.062, 0.002, 9.789], [-1.537, 7.977, 9.793], [-6.172, 5.329, 9.875], [-6.188, 1.741, 10.327], [-3.046, 1.831, 10.372], [-3.064, 7.06, 10.408], [-1.53, 4.421, 10.411], [-7.668, -0.898, 10.413], [-4.63, -0.854, 10.441], [-4.592, 4.464, 10.469], [-7.714, 4.396, 10.486], [-4.883, 2.588, 11.885], [-3.222, 0.272, 11.957], [-7.337, -0.858, 12.412], [-3.326, 6.593, 12.422], [-1.39, 4.231, 12.422], [-7.43, 2.869, 12.492], [-9.14, 4.969, 12.522], [-5.658, 0.358, 12.526], [-1.702, 2.088, 12.578], [-3.449, 4.388, 12.586], [-5.406, 6.118, 12.606], [-5.913, 2.07, 13.618], [-4.162, -0.184, 13.734], [-7.776, 4.306, 13.78], [-7.711, 0.712, 13.843], [-0.402, 1.176, 13.857], [-2.166, 3.482, 13.866], [-3.96, 5.715, 13.894], [-5.989, -1.611, 13.924], [-1.811, 5.624, 13.94], [-5.683, 4.126, 13.953], [-3.821, 1.966, 14.0], [-1.998, -0.18, 14.066], [-5.211, 2.686, 15.281], [-6.989, 4.935, 15.292], [-5.575, 0.578, 15.274], [-3.451, 0.494, 15.323], [-5.33, 6.356, 15.33], [-7.271, -0.808, 15.336], [-7.35, 2.794, 15.317], [-1.347, 4.093, 15.349], [-3.498, 4.163, 15.358], [-3.157, 6.301, 15.395], [-1.697, 1.964, 15.387], [-9.125, 5.024, 15.405], [-3.965, 5.63, 16.825], [-4.235, -0.145, 16.795], [-7.778, 4.282, 16.794], [-6.005, 2.057, 16.772], [-0.364, 1.204, 16.819], [-2.156, 3.427, 16.819], [-5.643, 4.208, 16.784], [-5.905, -1.542, 16.789], [-1.788, 5.561, 16.824], [-7.683, 0.685, 16.793], [-2.075, -0.198, 16.818], [-3.863, 2.002, 16.791], [-3.168, 6.288, 18.287], [-3.43, 0.506, 18.276], [-6.998, 4.946, 18.261], [-5.208, 2.718, 18.258], [-7.26, -0.819, 18.277], [-1.362, 4.063, 18.285], [-1.468, 7.691, 18.267], [-1.73, 1.919, 18.28], [-5.322, 6.353, 18.271], [-3.524, 4.13, 18.28], [-5.572, 0.577, 18.272], [-7.353, 2.794, 18.272], [-3.958, 5.636, 19.757], [-4.203, -0.138, 19.76], [-7.802, 4.304, 19.727], [-5.99, 2.073, 19.738], [-0.366, 1.188, 19.744], [-2.159, 3.407, 19.749], [-5.638, 4.234, 19.741], [-5.898, -1.54, 19.743], [-1.803, 5.566, 19.746], [-7.69, 0.671, 19.748], [-2.058, -0.208, 19.759], [-3.846, 2.002, 19.753], [-3.158, 6.287, 21.233], [-3.408, 0.508, 21.254], [-7.001, 4.964, 21.183], [-5.196, 2.725, 21.209], [-7.265, -0.825, 21.213], [-1.373, 4.051, 21.214], [-1.474, 7.69, 21.218], [-1.732, 1.906, 21.225], [-5.302, 6.375, 21.231], [-3.512, 4.125, 21.219], [-5.552, 0.578, 21.226], [-7.361, 2.803, 21.179]]}, "structure_relaxed_in_r2scan": {"lattice_angstrom": [[-1.538, 7.993, 0.0], [-7.692, -2.664, 0.0], [-2.885, 2.619, 39.272]], "species": ["B", "Ni", "Ni", "Ni", "B", "Ni", "B", "B", "B", "Ni", "Ni", "B", "Ni", "Ni", "Ni", "Ni", "Ni", "Ni", "B", "B", "B", "B", "B", "B", "Ni", "Ni", "Ni", "B", "Ni", "Ni", "Ni", "Ni", "Si", "Si", "Si", "Si", "Si", "Si", "Si", "Si", "C", "C", "C", "C", "C", "C", "C", "C", "Si", "Si", "Si", "Si", "Si", "Si", "Si", "Si", "C", "C", "C", "C", "C", "C", "C", "C", "Si", "Si", "Si", "Si", "Si", "Si", "Si", "Si", "C", "C", "C", "C", "C", "C", "C", "C", "Si", "Si", "Si", "Si", "Si", "Si", "Si", "Si", "C", "C", "C", "C", "C", "C", "C", "C", "Si", "Si", "Si", "Si", "Si", "Si", "Si", "Si", "C", "C", "C", "C", "C", "C", "C", "C", "Si", "Si", "Si", "Si", "Si", "Si", "Si", "Si", "C", "C", "C", "C", "C", "C", "C", "C", "Si", "Si", "Si", "Si", "Si", "Si", "Si", "Si", "C", "C", "C", "C", "C", "C", "C", "C", "Si", "Si", "Si", "Si", "Si", "Si", "Si", "Si", "C", "C", "C", "C", "C", "C", "C", "C", "Si", "Si", "Si", "Si", "Si", "Si", "Si", "Si", "C", "C", "C", "C", "C", "C", "C", "C", "Si", "Si", "Si", "Si", "Si", "Si", "Si", "Si", "Ni", "Ni", "B", "B", "B", "Ni", "Ni", "Ni", "Ni", "Ni", "Ni", "B", "B", "B", "Ni", "B", "B", "B", "Ni", "Ni", "Ni", "Ni", "Ni", "B", "B", "Ni", "B", "Ni", "B", "Ni", "B", "Ni", "B", "Ni", "Ni", "B", "B", "B", "B", "B", "B", "Ni", "Ni", "Ni", "Ni", "Ni", "Ni", "B", "B", "B", "B", "B", "B", "Ni", "Ni", "Ni", "Ni", "Ni", "Ni", "B", "B", "B", "B", "B", "B", "Ni", "Ni", "Ni", "Ni", "Ni", "Ni", "B", "B", "B", "B", "B", "B", "Ni", "Ni", "Ni", "Ni", "Ni", "Ni"], "cartesian_positions_angstrom": [[-4.895, 1.705, -16.618], [-2.742, 1.636, -16.615], [-6.352, 6.083, -16.588], [-6.584, 0.277, -16.562], [-3.106, -0.526, -16.6], [-4.564, 3.872, -16.579], [-6.727, 3.936, -16.565], [-1.044, 3.017, -16.553], [-6.973, -1.865, -16.541], [-2.491, 7.394, -16.551], [-8.373, 2.515, -16.508], [-2.838, 5.244, -16.505], [-6.197, 2.439, -15.217], [-4.433, 0.214, -15.22], [-4.234, 6.023, -15.21], [-2.392, 3.722, -15.194], [-8.055, 4.656, -15.178], [-0.612, 1.557, -15.181], [-2.333, 0.154, -15.133], [-4.088, 2.378, -15.142], [-5.944, 4.628, -15.107], [-6.159, -1.241, -15.058], [-7.929, 0.957, -15.052], [-1.99, 5.946, -15.006], [-4.706, 3.852, -13.727], [-6.405, 0.273, -13.701], [-1.144, -0.371, -13.634], [-4.964, 1.783, -13.708], [-2.932, 1.482, -13.676], [-8.025, 2.349, -13.618], [-6.36, 5.982, -13.632], [-2.817, 5.275, -13.331], [-6.524, 3.801, -12.41], [-4.467, 0.384, -12.332], [-4.496, 6.361, -12.358], [-2.802, 3.374, -12.274], [-6.548, -1.825, -12.248], [-1.338, 6.419, -12.174], [-7.931, 0.671, -12.145], [-1.368, 1.228, -12.133], [-6.185, 3.584, -10.482], [-4.614, 0.835, -10.454], [-4.594, 6.219, -10.434], [-3.065, 3.5, -10.393], [-6.203, -1.764, -10.351], [-1.53, 6.225, -10.324], [-7.698, 0.888, -10.318], [-1.534, 0.9, -10.305], [-4.615, 4.43, -9.852], [-6.143, 1.788, -9.845], [-4.622, -0.915, -9.776], [-3.098, 1.745, -9.753], [-3.08, 7.104, -9.751], [-7.691, 4.452, -9.726], [-1.552, 4.436, -9.735], [-7.697, -0.879, -9.667], [-4.618, 4.438, -7.92], [-6.144, 1.783, -7.916], [-4.616, -0.897, -7.88], [-3.092, 1.766, -7.865], [-3.081, 7.104, -7.862], [-1.548, 4.437, -7.856], [-7.686, 4.442, -7.85], [-7.695, -0.885, -7.813], [-4.622, 2.67, -7.257], [-7.686, 2.658, -7.249], [-3.089, 5.326, -7.247], [-6.144, 5.324, -7.245], [-6.145, 0.01, -7.244], [-3.083, -0.006, -7.236], [-1.554, 2.661, -7.224], [-9.232, 5.323, -7.221], [-6.148, 0.005, -5.346], [-7.69, 2.659, -5.35], [-3.079, -0.002, -5.342], [-4.619, 2.668, -5.353], [-6.149, 5.328, -5.347], [-0.001, -0.005, -5.334], [-1.546, 2.663, -5.335], [-3.082, 5.326, -5.348], [-7.691, -0.888, -4.721], [-1.541, 4.44, -4.722], [-4.614, -0.889, -4.72], [-6.152, 1.778, -4.721], [-7.689, 4.437, -4.722], [-3.08, 7.102, -4.719], [-3.083, 1.776, -4.72], [-4.616, 4.44, -4.72], [-7.692, -0.888, -2.831], [-1.538, 4.441, -2.831], [-4.615, -0.888, -2.831], [-6.153, 1.776, -2.831], [-7.692, 4.441, -2.831], [-3.077, 7.105, -2.831], [-3.077, 1.776, -2.831], [-4.615, 4.441, -2.831], [-1.538, 0.888, -2.204], [-3.077, 3.553, -2.204], [-6.153, -1.776, -2.204], [-7.692, 0.888, -2.204], [-1.538, 6.217, -2.204], [-4.615, 6.217, -2.204], [-4.615, 0.888, -2.204], [-6.153, 3.553, -2.204], [-1.538, 0.888, -0.317], [-3.077, 3.553, -0.317], [-6.153, -1.776, -0.317], [-7.692, 0.888, -0.317], [-1.538, 6.217, -0.317], [-4.615, 6.217, -0.317], [-4.615, 0.888, -0.317], [-6.153, 3.553, -0.317], [-6.153, 0.0, 0.314], [-7.692, 2.664, 0.314], [-3.077, 0.0, 0.314], [-4.615, 2.664, 0.314], [-6.153, 5.329, 0.314], [0.0, 0.0, 0.314], [-1.538, 2.664, 0.314], [-3.077, 5.329, 0.314], [-6.153, 0.0, 2.206], [-7.692, 2.664, 2.206], [-3.077, 0.0, 2.206], [-4.615, 2.664, 2.206], [-6.153, 5.329, 2.206], [0.0, 0.0, 2.206], [-1.538, 2.664, 2.206], [-3.077, 5.329, 2.206], [-1.538, 0.888, 2.831], [-3.077, 3.553, 2.831], [-6.153, -1.776, 2.831], [-7.692, 0.888, 2.831], [-1.538, 6.217, 2.831], [-4.615, 6.217, 2.831], [-4.615, 0.888, 2.831], [-6.153, 3.553, 2.831], [-1.54, 0.886, 4.718], [-3.081, 3.55, 4.719], [-6.149, -1.778, 4.718], [-7.69, 0.885, 4.714], [-1.536, 6.218, 4.719], [-4.612, 6.214, 4.719], [-4.613, 0.882, 4.72], [-6.153, 3.552, 4.717], [-7.69, -0.894, 5.341], [-1.539, 4.438, 5.336], [-4.608, -0.896, 5.352], [-6.151, 1.774, 5.34], [-7.688, 4.443, 5.35], [-3.076, 7.104, 5.35], [-3.078, 1.773, 5.349], [-4.62, 4.44, 5.353], [-1.538, 4.433, 7.209], [-6.147, 1.773, 7.222], [-7.687, -0.901, 7.22], [-3.078, 1.773, 7.242], [-3.076, 7.101, 7.238], [-4.602, -0.9, 7.248], [-4.623, 4.439, 7.247], [-7.687, 4.441, 7.238], [-6.147, -0.01, 7.837], [-7.696, 2.659, 7.837], [-1.525, 2.659, 7.85], [-4.618, 2.668, 7.87], [-3.07, 5.316, 7.86], [-3.069, -0.001, 7.884], [-9.227, 5.318, 7.879], [-6.159, 5.32, 7.913], [-6.145, -0.025, 9.711], [-7.699, 2.64, 9.709], [-1.498, 2.655, 9.733], [-3.052, 5.298, 9.732], [-4.605, 2.67, 9.764], [-3.05, -0.016, 9.783], [-1.532, 7.97, 9.776], [-6.169, 5.31, 9.858], [-6.186, 1.738, 10.312], [-3.035, 1.816, 10.363], [-3.049, 7.043, 10.423], [-1.513, 4.413, 10.41], [-7.654, -0.909, 10.417], [-4.622, -0.877, 10.432], [-4.584, 4.466, 10.467], [-7.714, 4.373, 10.493], [-4.937, 2.611, 11.878], [-3.262, 0.268, 11.935], [-7.351, -0.872, 12.406], [-3.298, 6.582, 12.418], [-1.411, 4.243, 12.406], [-7.449, 2.896, 12.512], [-9.11, 4.955, 12.53], [-5.681, 0.382, 12.53], [-1.754, 2.079, 12.578], [-3.492, 4.371, 12.597], [-5.418, 6.126, 12.625], [-5.942, 2.08, 13.651], [-4.182, -0.172, 13.747], [-7.756, 4.332, 13.81], [-7.732, 0.715, 13.832], [-0.396, 1.205, 13.856], [-2.156, 3.498, 13.858], [-3.944, 5.736, 13.893], [-5.975, -1.58, 13.923], [-1.827, 5.611, 13.939], [-5.67, 4.134, 13.972], [-3.847, 1.962, 13.973], [-2.004, -0.15, 14.024], [-5.216, 2.684, 15.289], [-6.986, 4.947, 15.311], [-5.586, 0.573, 15.27], [-3.45, 0.511, 15.322], [-5.33, 6.358, 15.31], [-7.275, -0.815, 15.34], [-7.364, 2.794, 15.299], [-1.347, 4.093, 15.357], [-3.49, 4.164, 15.359], [-3.151, 6.325, 15.39], [-1.711, 1.964, 15.381], [-9.127, 5.017, 15.378], [-3.959, 5.646, 16.821], [-4.228, -0.139, 16.794], [-7.777, 4.292, 16.8], [-6.007, 2.067, 16.779], [-0.369, 1.206, 16.821], [-2.149, 3.43, 16.828], [-5.634, 4.222, 16.805], [-5.901, -1.526, 16.811], [-1.776, 5.572, 16.832], [-7.677, 0.693, 16.796], [-2.06, -0.185, 16.826], [-3.851, 2.011, 16.815], [-3.168, 6.292, 18.285], [-3.432, 0.507, 18.277], [-7.004, 4.942, 18.27], [-5.214, 2.722, 18.261], [-7.267, -0.814, 18.28], [-1.362, 4.064, 18.29], [-1.468, 7.694, 18.284], [-1.737, 1.915, 18.297], [-5.324, 6.362, 18.285], [-3.521, 4.137, 18.287], [-5.575, 0.585, 18.288], [-7.351, 2.797, 18.289], [-3.953, 5.643, 19.767], [-4.201, -0.128, 19.77], [-7.798, 4.312, 19.748], [-5.992, 2.082, 19.754], [-0.368, 1.201, 19.754], [-2.153, 3.422, 19.762], [-5.639, 4.24, 19.745], [-5.909, -1.533, 19.744], [-1.801, 5.571, 19.755], [-7.695, 0.678, 19.765], [-2.059, -0.208, 19.764], [-3.848, 2.011, 19.749], [-3.157, 6.292, 21.249], [-3.406, 0.513, 21.257], [-6.997, 4.975, 21.205], [-5.197, 2.734, 21.216], [-7.267, -0.813, 21.228], [-1.373, 4.069, 21.24], [-1.474, 7.693, 21.216], [-1.738, 1.906, 21.219], [-5.321, 6.376, 21.22], [-3.52, 4.127, 21.207], [-5.559, 0.576, 21.226], [-7.361, 2.81, 21.199]]}}, {"contact_face": "(001)", "contact_strains_percent": [0.6, -1.7], "area_angstrom2": 73.8, "formula": "C81B67Ni71Si81", "electron_barrier_eV": 1.41, "hole_barrier_eV": 1.5, "interface_energy_J_per_m2": 1.9, "rough_electron_barrier_at_the_opposite_face_eV": 1.81, "k_mesh": [4, 4, 1], "largest_force_eV_per_angstrom": 0.098, "relaxation_settled": true, "thickest_mixed_layer_angstrom": 0.0, "contact_atoms": 138, "contact_atoms_over_3.6_angstrom_from_the_semiconductors": 98, "structure_from_the_learned_potential": {"lattice_angstrom": [[-1.538, 7.993, 0.0], [-9.23, 0.0, 0.0], [-4.714, 2.624, 37.969]], "species": ["Ni", "Ni", "B", "Ni", "Ni", "Ni", "B", "B", "B", "B", "B", "Ni", "Ni", "B", "Ni", "Ni", "Ni", "Ni", "Ni", "Ni", "B", "B", "B", "B", "Ni", "B", "B", "B", "Ni", "Ni", "Ni", "Ni", "Ni", "Ni", "Ni", "B", "B", "B", "B", "B", "C", "C", "C", "C", "C", "C", "C", "C", "C", "Si", "Si", "Si", "Si", "Si", "Si", "Si", "Si", "Si", "C", "C", "C", "C", "C", "C", "C", "C", "C", "Si", "Si", "Si", "Si", "Si", "Si", "Si", "Si", "Si", "C", "C", "C", "C", "C", "C", "C", "C", "C", "Si", "Si", "Si", "Si", "Si", "Si", "Si", "Si", "Si", "C", "C", "C", "C", "C", "C", "C", "C", "C", "Si", "Si", "Si", "Si", "Si", "Si", "Si", "Si", "Si", "C", "C", "C", "C", "C", "C", "C", "C", "C", "Si", "Si", "Si", "Si", "Si", "Si", "Si", "Si", "Si", "C", "C", "C", "C", "C", "C", "C", "C", "C", "Si", "Si", "Si", "Si", "Si", "Si", "Si", "Si", "Si", "C", "C", "C", "C", "C", "C", "C", "C", "C", "Si", "Si", "Si", "Si", "Si", "Si", "Si", "Si", "Si", "C", "C", "C", "C", "C", "C", "C", "C", "C", "Si", "Si", "Si", "Si", "Si", "Si", "Si", "Si", "Si", "C", "C", "C", "C", "C", "C", "C", "C", "C", "Si", "Si", "Si", "Si", "Si", "Si", "Si", "Si", "Si", "Ni", "B", "B", "B", "B", "B", "B", "Ni", "Ni", "Ni", "Ni", "Ni", "Ni", "Ni", "B", "B", "B", "B", "Ni", "B", "Ni", "Ni", "B", "B", "Ni", "Ni", "Ni", "Ni", "B", "B", "B", "B", "Ni", "B", "Ni", "Ni", "Ni", "Ni", "Ni", "Ni", "B", "B", "B", "B", "B", "B", "B", "B", "B", "Ni", "Ni", "Ni", "Ni", "Ni", "Ni", "Ni", "B", "B", "B", "B", "B", "B", "B", "Ni", "Ni", "Ni", "Ni", "Ni", "Ni", "Ni", "B", "B", "B", "B", "B", "B", "B", "Ni", "Ni", "Ni", "Ni", "Ni", "Ni", "Ni", "B", "B", "B", "B", "B", "B", "B", "Ni", "Ni", "Ni", "Ni", "Ni", "Ni", "Ni"], "cartesian_positions_angstrom": [[-4.015, 2.952, -15.03], [-7.526, 7.554, -15.022], [-2.368, 4.245, -15.032], [-5.781, 5.264, -15.024], [-2.038, 6.361, -15.01], [-2.26, 0.662, -15.004], [-7.867, 5.418, -15.01], [-4.134, 6.564, -15.011], [-6.12, 3.148, -15.002], [-4.35, 0.858, -15.004], [-9.642, 7.691, -14.999], [-9.476, 4.068, -14.988], [-7.732, 1.834, -14.98], [-0.605, 1.964, -14.981], [-0.149, 0.49, -13.644], [-3.692, 5.057, -13.622], [-9.19, 6.206, -13.615], [-1.892, 2.754, -13.607], [-5.438, 7.375, -13.534], [-5.64, 1.645, -13.509], [-7.111, 6.061, -13.503], [-1.612, 4.819, -13.504], [-5.358, 3.752, -13.506], [-7.351, 0.321, -13.48], [-7.432, 3.924, -13.465], [-3.542, 1.432, -13.46], [-3.324, 7.129, -13.454], [-9.083, 2.562, -13.392], [-4.001, 2.972, -12.298], [-5.763, 5.279, -12.276], [-7.596, 7.577, -12.248], [-7.704, 1.754, -12.196], [-9.511, 4.136, -12.199], [-2.226, 0.576, -12.185], [-2.1, 6.153, -12.152], [-7.964, 5.598, -11.958], [-2.412, 4.099, -11.928], [-6.16, 3.221, -11.934], [-4.397, 0.894, -11.935], [-4.162, 6.521, -11.93], [-7.716, 6.17, -10.46], [-3.037, 3.594, -10.456], [-4.617, 6.212, -10.431], [-7.674, 0.908, -10.392], [-6.132, 3.52, -10.383], [-4.6, 0.872, -10.379], [-1.561, 0.881, -10.35], [-9.234, 3.568, -10.312], [-1.569, 6.232, -10.279], [-9.245, 1.771, -9.845], [-9.263, 7.122, -9.831], [-6.157, 7.081, -9.789], [-4.584, 4.439, -9.783], [-3.037, 1.783, -9.775], [-7.702, 4.395, -9.744], [-6.16, 1.743, -9.741], [-3.066, 7.137, -9.728], [-1.495, 4.476, -9.72], [-6.161, 7.094, -7.897], [-9.225, 7.106, -7.895], [-4.607, 4.442, -7.889], [-9.232, 1.771, -7.885], [-3.083, 1.795, -7.872], [-7.679, 4.438, -7.858], [-6.145, 1.77, -7.856], [-3.096, 7.106, -7.835], [-1.548, 4.437, -7.831], [-9.229, 0.003, -7.251], [-3.087, 0.009, -7.247], [-7.698, 7.985, -7.247], [-7.699, 2.65, -7.245], [-9.227, 5.334, -7.244], [-6.148, 5.325, -7.245], [-1.531, 2.658, -7.239], [-4.615, 2.668, -7.239], [-3.078, 5.334, -7.226], [-7.692, 7.99, -5.347], [-7.693, 2.662, -5.344], [-9.228, 5.33, -5.344], [-4.625, 7.998, -5.346], [-4.617, 2.67, -5.342], [-6.151, 5.33, -5.348], [0.001, -0.002, -5.345], [-1.539, 2.661, -5.339], [-3.082, 5.327, -5.333], [-9.231, 7.105, -4.724], [-9.231, 1.774, -4.723], [-1.538, 4.439, -4.724], [-6.155, 7.105, -4.722], [-6.154, 1.775, -4.725], [-7.691, 4.439, -4.726], [-3.08, 7.108, -4.726], [-3.079, 1.778, -4.722], [-4.617, 4.442, -4.718], [-9.23, 7.105, -2.831], [-9.23, 1.776, -2.831], [-1.538, 4.441, -2.831], [-6.153, 7.105, -2.831], [-6.153, 1.776, -2.831], [-7.692, 4.441, -2.831], [-3.077, 7.105, -2.831], [-3.077, 1.776, -2.831], [-4.615, 4.441, -2.831], [-1.538, 6.217, -2.204], [-1.538, 0.888, -2.204], [-3.077, 3.553, -2.204], [-7.692, 6.217, -2.204], [-7.692, 0.888, -2.204], [-9.23, 3.553, -2.204], [-4.615, 6.217, -2.204], [-4.615, 0.888, -2.204], [-6.153, 3.553, -2.204], [-1.538, 6.217, -0.317], [-1.538, 0.888, -0.317], [-3.077, 3.553, -0.317], [-7.692, 6.217, -0.317], [-7.692, 0.888, -0.317], [-9.23, 3.553, -0.317], [-4.615, 6.217, -0.317], [-4.615, 0.888, -0.317], [-6.153, 3.553, -0.317], [-7.692, 7.993, 0.314], [-7.692, 2.664, 0.314], [-9.23, 5.329, 0.314], [-4.615, 7.993, 0.314], [-4.615, 2.664, 0.314], [-6.153, 5.329, 0.314], [0.0, 0.0, 0.314], [-1.538, 2.664, 0.314], [-3.077, 5.329, 0.314], [-7.692, 7.993, 2.206], [-7.692, 2.664, 2.206], [-9.23, 5.329, 2.206], [-4.615, 7.993, 2.206], [-4.615, 2.664, 2.206], [-6.153, 5.329, 2.206], [0.0, 0.0, 2.206], [-1.538, 2.664, 2.206], [-3.077, 5.329, 2.206], [-1.538, 6.217, 2.831], [-1.538, 0.888, 2.831], [-3.077, 3.553, 2.831], [-7.692, 6.217, 2.831], [-7.692, 0.888, 2.831], [-9.23, 3.553, 2.831], [-4.615, 6.217, 2.831], [-4.615, 0.888, 2.831], [-6.153, 3.553, 2.831], [-1.537, 6.217, 4.718], [-1.541, 0.89, 4.721], [-3.079, 3.554, 4.723], [-7.691, 6.217, 4.716], [-7.69, 0.891, 4.719], [-9.229, 3.554, 4.718], [-4.617, 6.216, 4.722], [-4.615, 0.887, 4.722], [-6.152, 3.553, 4.719], [-9.227, 7.107, 5.342], [-9.231, 1.778, 5.343], [-1.538, 4.439, 5.345], [-6.157, 7.103, 5.352], [-6.15, 1.777, 5.35], [-7.688, 4.443, 5.345], [-3.077, 7.104, 5.343], [-3.081, 1.778, 5.353], [-4.619, 4.441, 5.357], [-9.225, 7.109, 7.225], [-3.075, 7.102, 7.229], [-1.534, 4.435, 7.233], [-7.685, 4.448, 7.23], [-9.231, 1.778, 7.232], [-6.151, 1.781, 7.241], [-6.161, 7.103, 7.244], [-3.084, 1.778, 7.25], [-4.622, 4.445, 7.252], [-10.762, 7.989, 7.851], [-1.541, 2.661, 7.861], [-7.688, 2.676, 7.852], [-9.222, 5.334, 7.855], [-4.619, 7.98, 7.859], [-3.072, 5.324, 7.862], [-6.158, 0.007, 7.881], [-4.625, 2.676, 7.891], [-6.159, 5.335, 7.9], [-9.216, 5.34, 9.736], [-7.685, 2.685, 9.735], [-10.757, 7.984, 9.742], [-3.057, 5.323, 9.742], [-1.539, 2.659, 9.749], [-4.619, 7.955, 9.75], [-6.17, 0.022, 9.781], [-4.638, 2.686, 9.822], [-6.169, 5.344, 9.823], [-9.18, 1.75, 10.342], [-3.132, 1.722, 10.348], [-3.056, 7.093, 10.394], [-1.513, 4.47, 10.397], [-9.249, 7.088, 10.437], [-7.728, 4.436, 10.439], [-6.194, 1.796, 10.448], [-6.179, 7.142, 10.455], [-4.595, 4.51, 10.47], [-1.601, 2.428, 11.762], [-8.229, 4.134, 12.459], [-6.482, 1.809, 12.465], [-10.017, 6.516, 12.481], [-6.265, 7.471, 12.476], [-4.445, 5.15, 12.484], [-1.052, 0.702, 12.573], [-2.865, 6.641, 12.65], [-4.839, 3.111, 12.668], [-1.064, 4.52, 12.68], [-6.605, 5.402, 12.686], [-8.427, 7.699, 12.692], [-8.614, 1.953, 12.697], [-3.144, 0.824, 12.705], [-3.524, 2.351, 13.917], [-9.062, 3.51, 13.944], [-5.303, 4.589, 13.969], [-7.069, 6.898, 13.974], [-5.208, 1.01, 13.98], [-7.276, 1.208, 13.985], [-6.967, 3.298, 14.0], [-4.973, 6.697, 14.009], [-1.579, 5.831, 14.035], [-1.841, 0.047, 14.062], [-3.221, 4.465, 14.063], [-8.692, 5.614, 14.095], [-10.501, 7.905, 14.103], [-1.468, 2.176, 14.15], [-2.79, 2.97, 15.481], [-6.296, 7.506, 15.499], [-8.27, 4.089, 15.499], [-6.506, 1.806, 15.502], [-1.142, 4.293, 15.497], [-4.537, 5.223, 15.505], [-4.88, 3.109, 15.5], [-3.151, 0.843, 15.512], [-6.624, 5.388, 15.518], [-8.387, 7.699, 15.526], [-8.598, 1.995, 15.527], [-2.917, 6.562, 15.535], [-10.028, 6.404, 15.541], [-1.034, 0.69, 15.553], [-7.08, 6.9, 16.997], [-7.3, 1.195, 16.999], [-9.062, 3.484, 16.993], [-1.824, 0.06, 17.018], [-1.59, 5.765, 17.01], [-3.575, 2.342, 16.99], [-5.324, 4.611, 16.999], [-8.711, 5.592, 16.997], [-10.477, 7.888, 17.018], [-1.474, 2.187, 16.997], [-4.984, 6.733, 17.0], [-3.223, 4.453, 16.991], [-5.199, 1.024, 16.993], [-6.954, 3.305, 16.995], [-6.298, 7.512, 18.491], [-6.519, 1.804, 18.491], [-8.278, 4.093, 18.488], [-1.031, 0.677, 18.499], [-10.034, 6.377, 18.496], [-2.787, 2.951, 18.489], [-4.54, 5.227, 18.492], [-3.133, 0.839, 18.493], [-4.885, 3.116, 18.492], [-6.641, 5.397, 18.49], [-8.625, 1.985, 18.492], [-8.398, 7.685, 18.492], [-1.152, 4.265, 18.49], [-2.911, 6.546, 18.497], [-7.081, 6.897, 19.981], [-7.303, 1.194, 19.981], [-9.063, 3.482, 19.982], [-1.816, 0.057, 19.984], [-1.591, 5.765, 19.983], [-3.57, 2.337, 19.986], [-5.321, 4.616, 19.987], [-8.715, 5.593, 19.984], [-10.476, 7.884, 19.981], [-1.469, 2.177, 19.988], [-4.978, 6.73, 19.985], [-3.221, 4.453, 19.986], [-5.198, 1.021, 19.986], [-6.957, 3.308, 19.982], [-6.289, 7.503, 21.471], [-6.52, 1.804, 21.473], [-8.278, 4.091, 21.473], [-1.026, 0.672, 21.469], [-10.039, 6.381, 21.473], [-2.786, 2.956, 21.481], [-4.531, 5.225, 21.488], [-3.127, 0.826, 21.484], [-4.885, 3.116, 21.476], [-6.633, 5.389, 21.474], [-8.623, 1.984, 21.475], [-8.403, 7.685, 21.47], [-1.156, 4.269, 21.482], [-2.91, 6.544, 21.481]]}, "structure_relaxed_in_r2scan": {"lattice_angstrom": [[-1.538, 7.993, 0.0], [-9.23, 0.0, 0.0], [-4.687, 2.626, 37.972]], "species": ["Ni", "Ni", "B", "Ni", "Ni", "Ni", "B", "B", "B", "B", "B", "Ni", "Ni", "B", "Ni", "Ni", "Ni", "Ni", "Ni", "Ni", "B", "B", "B", "B", "Ni", "B", "B", "B", "Ni", "Ni", "Ni", "Ni", "Ni", "Ni", "Ni", "B", "B", "B", "B", "B", "C", "C", "C", "C", "C", "C", "C", "C", "C", "Si", "Si", "Si", "Si", "Si", "Si", "Si", "Si", "Si", "C", "C", "C", "C", "C", "C", "C", "C", "C", "Si", "Si", "Si", "Si", "Si", "Si", "Si", "Si", "Si", "C", "C", "C", "C", "C", "C", "C", "C", "C", "Si", "Si", "Si", "Si", "Si", "Si", "Si", "Si", "Si", "C", "C", "C", "C", "C", "C", "C", "C", "C", "Si", "Si", "Si", "Si", "Si", "Si", "Si", "Si", "Si", "C", "C", "C", "C", "C", "C", "C", "C", "C", "Si", "Si", "Si", "Si", "Si", "Si", "Si", "Si", "Si", "C", "C", "C", "C", "C", "C", "C", "C", "C", "Si", "Si", "Si", "Si", "Si", "Si", "Si", "Si", "Si", "C", "C", "C", "C", "C", "C", "C", "C", "C", "Si", "Si", "Si", "Si", "Si", "Si", "Si", "Si", "Si", "C", "C", "C", "C", "C", "C", "C", "C", "C", "Si", "Si", "Si", "Si", "Si", "Si", "Si", "Si", "Si", "C", "C", "C", "C", "C", "C", "C", "C", "C", "Si", "Si", "Si", "Si", "Si", "Si", "Si", "Si", "Si", "Ni", "B", "B", "B", "B", "B", "B", "Ni", "Ni", "Ni", "Ni", "Ni", "Ni", "Ni", "B", "B", "B", "B", "Ni", "B", "Ni", "Ni", "B", "B", "Ni", "Ni", "Ni", "Ni", "B", "B", "B", "B", "Ni", "B", "Ni", "Ni", "Ni", "Ni", "Ni", "Ni", "B", "B", "B", "B", "B", "B", "B", "B", "B", "Ni", "Ni", "Ni", "Ni", "Ni", "Ni", "Ni", "B", "B", "B", "B", "B", "B", "B", "Ni", "Ni", "Ni", "Ni", "Ni", "Ni", "Ni", "B", "B", "B", "B", "B", "B", "B", "Ni", "Ni", "Ni", "Ni", "Ni", "Ni", "Ni", "B", "B", "B", "B", "B", "B", "B", "Ni", "Ni", "Ni", "Ni", "Ni", "Ni", "Ni"], "cartesian_positions_angstrom": [[-4.026, 2.962, -15.027], [-7.544, 7.572, -15.016], [-2.385, 4.243, -15.034], [-5.795, 5.278, -15.021], [-2.06, 6.356, -14.998], [-2.285, 0.664, -14.995], [-7.884, 5.425, -15.016], [-4.157, 6.564, -15.014], [-6.135, 3.157, -15.011], [-4.378, 0.868, -15.011], [-9.662, 7.694, -15.016], [-9.492, 4.073, -14.997], [-7.743, 1.845, -14.981], [-0.626, 1.959, -14.992], [-0.162, 0.495, -13.663], [-3.692, 5.076, -13.62], [-9.199, 6.205, -13.63], [-1.893, 2.77, -13.602], [-5.466, 7.412, -13.542], [-5.664, 1.672, -13.533], [-7.137, 6.106, -13.496], [-1.626, 4.817, -13.498], [-5.367, 3.767, -13.494], [-7.367, 0.343, -13.504], [-7.438, 3.926, -13.504], [-3.565, 1.451, -13.45], [-3.347, 7.129, -13.447], [-9.091, 2.576, -13.417], [-3.987, 2.993, -12.326], [-5.771, 5.326, -12.346], [-7.685, 7.644, -12.2], [-7.724, 1.782, -12.195], [-9.488, 4.142, -12.211], [-2.199, 0.605, -12.233], [-2.07, 6.194, -12.185], [-7.937, 5.608, -11.968], [-2.413, 4.108, -11.919], [-6.126, 3.28, -11.932], [-4.404, 0.925, -11.931], [-4.168, 6.535, -11.924], [-7.707, 6.164, -10.456], [-3.034, 3.589, -10.464], [-4.608, 6.213, -10.419], [-7.646, 0.884, -10.405], [-6.128, 3.503, -10.363], [-4.586, 0.872, -10.367], [-1.553, 0.871, -10.356], [-9.225, 3.561, -10.323], [-1.566, 6.221, -10.288], [-9.24, 1.76, -9.84], [-9.258, 7.103, -9.808], [-6.147, 7.08, -9.776], [-4.581, 4.439, -9.777], [-3.027, 1.784, -9.771], [-7.69, 4.386, -9.736], [-6.14, 1.738, -9.725], [-3.065, 7.128, -9.722], [-1.497, 4.464, -9.718], [-6.156, 7.088, -7.89], [-9.222, 7.098, -7.891], [-4.603, 4.438, -7.888], [-9.221, 1.761, -7.897], [-3.074, 1.79, -7.873], [-7.675, 4.432, -7.858], [-6.139, 1.761, -7.849], [-3.086, 7.1, -7.836], [-1.538, 4.429, -7.838], [-9.225, -0.006, -7.247], [-3.081, 0.004, -7.243], [-7.691, 7.979, -7.24], [-7.69, 2.647, -7.243], [-9.222, 5.325, -7.24], [-6.142, 5.32, -7.239], [-1.524, 2.651, -7.238], [-4.608, 2.664, -7.236], [-3.073, 5.326, -7.224], [-7.688, 7.986, -5.346], [-7.691, 2.658, -5.346], [-9.226, 5.327, -5.345], [-4.622, 7.996, -5.346], [-4.613, 2.667, -5.343], [-6.146, 5.327, -5.346], [0.004, -0.004, -5.347], [-1.533, 2.656, -5.342], [-3.078, 5.324, -5.334], [-9.228, 7.102, -4.72], [-9.227, 1.77, -4.719], [-1.535, 4.436, -4.721], [-6.152, 7.103, -4.718], [-6.151, 1.772, -4.722], [-7.688, 4.437, -4.722], [-3.078, 7.105, -4.723], [-3.076, 1.777, -4.719], [-4.613, 4.439, -4.715], [-9.23, 7.105, -2.831], [-9.23, 1.776, -2.831], [-1.538, 4.441, -2.831], [-6.153, 7.105, -2.831], [-6.153, 1.776, -2.831], [-7.692, 4.441, -2.831], [-3.077, 7.105, -2.831], [-3.077, 1.776, -2.831], [-4.615, 4.441, -2.831], [-1.538, 6.217, -2.204], [-1.538, 0.888, -2.204], [-3.077, 3.553, -2.204], [-7.692, 6.217, -2.204], [-7.692, 0.888, -2.204], [-9.23, 3.553, -2.204], [-4.615, 6.217, -2.204], [-4.615, 0.888, -2.204], [-6.153, 3.553, -2.204], [-1.538, 6.217, -0.317], [-1.538, 0.888, -0.317], [-3.077, 3.553, -0.317], [-7.692, 6.217, -0.317], [-7.692, 0.888, -0.317], [-9.23, 3.553, -0.317], [-4.615, 6.217, -0.317], [-4.615, 0.888, -0.317], [-6.153, 3.553, -0.317], [-7.692, 7.993, 0.314], [-7.692, 2.664, 0.314], [-9.23, 5.329, 0.314], [-4.615, 7.993, 0.314], [-4.615, 2.664, 0.314], [-6.153, 5.329, 0.314], [0.0, 0.0, 0.314], [-1.538, 2.664, 0.314], [-3.077, 5.329, 0.314], [-7.692, 7.993, 2.206], [-7.692, 2.664, 2.206], [-9.23, 5.329, 2.206], [-4.615, 7.993, 2.206], [-4.615, 2.664, 2.206], [-6.153, 5.329, 2.206], [0.0, 0.0, 2.206], [-1.538, 2.664, 2.206], [-3.077, 5.329, 2.206], [-1.538, 6.217, 2.831], [-1.538, 0.888, 2.831], [-3.077, 3.553, 2.831], [-7.692, 6.217, 2.831], [-7.692, 0.888, 2.831], [-9.23, 3.553, 2.831], [-4.615, 6.217, 2.831], [-4.615, 0.888, 2.831], [-6.153, 3.553, 2.831], [-1.538, 6.217, 4.719], [-1.542, 0.89, 4.722], [-3.082, 3.554, 4.725], [-7.692, 6.218, 4.718], [-7.692, 0.891, 4.721], [-9.228, 3.554, 4.718], [-4.618, 6.217, 4.724], [-4.617, 0.887, 4.724], [-6.153, 3.552, 4.722], [-9.229, 7.108, 5.341], [-9.232, 1.779, 5.341], [-1.538, 4.44, 5.34], [-6.159, 7.103, 5.352], [-6.153, 1.777, 5.349], [-7.689, 4.444, 5.345], [-3.078, 7.105, 5.341], [-3.083, 1.778, 5.35], [-4.622, 4.443, 5.354], [-9.229, 7.109, 7.224], [-3.077, 7.102, 7.227], [-1.536, 4.436, 7.228], [-7.69, 4.448, 7.233], [-9.235, 1.779, 7.232], [-6.156, 1.781, 7.243], [-6.164, 7.105, 7.248], [-3.089, 1.776, 7.251], [-4.625, 4.448, 7.255], [-10.766, 7.99, 7.852], [-1.545, 2.662, 7.854], [-7.694, 2.675, 7.855], [-9.227, 5.335, 7.854], [-4.618, 7.979, 7.86], [-3.072, 5.325, 7.858], [-6.165, 0.006, 7.883], [-4.63, 2.678, 7.885], [-6.167, 5.336, 7.903], [-9.227, 5.34, 9.734], [-7.696, 2.684, 9.738], [-10.763, 7.984, 9.736], [-3.06, 5.328, 9.739], [-1.545, 2.658, 9.745], [-4.62, 7.96, 9.752], [-6.179, 0.021, 9.786], [-4.644, 2.694, 9.821], [-6.18, 5.346, 9.834], [-9.187, 1.74, 10.349], [-3.133, 1.73, 10.332], [-3.055, 7.099, 10.412], [-1.526, 4.465, 10.379], [-9.263, 7.086, 10.44], [-7.748, 4.43, 10.444], [-6.202, 1.798, 10.451], [-6.18, 7.152, 10.457], [-4.593, 4.519, 10.466], [-1.602, 2.448, 11.74], [-8.233, 4.134, 12.461], [-6.471, 1.771, 12.471], [-10.027, 6.526, 12.464], [-6.281, 7.465, 12.473], [-4.455, 5.118, 12.48], [-1.062, 0.708, 12.556], [-2.866, 6.618, 12.654], [-4.817, 3.061, 12.659], [-1.065, 4.532, 12.671], [-6.611, 5.389, 12.71], [-8.444, 7.678, 12.738], [-8.612, 1.942, 12.705], [-3.166, 0.838, 12.701], [-3.513, 2.351, 13.938], [-9.049, 3.516, 13.931], [-5.29, 4.578, 13.965], [-7.051, 6.893, 13.976], [-5.203, 0.998, 14.006], [-7.271, 1.208, 13.991], [-6.962, 3.289, 13.999], [-4.962, 6.71, 14.022], [-1.551, 5.84, 14.034], [-1.829, 0.056, 14.049], [-3.202, 4.477, 14.052], [-8.693, 5.598, 14.107], [-10.509, 7.898, 14.105], [-1.464, 2.173, 14.129], [-2.779, 2.968, 15.493], [-6.292, 7.502, 15.511], [-8.264, 4.088, 15.506], [-6.502, 1.803, 15.513], [-1.14, 4.291, 15.491], [-4.523, 5.216, 15.505], [-4.879, 3.098, 15.49], [-3.15, 0.837, 15.508], [-6.62, 5.375, 15.513], [-8.393, 7.687, 15.516], [-8.604, 1.998, 15.517], [-2.913, 6.562, 15.532], [-10.022, 6.405, 15.552], [-1.035, 0.695, 15.552], [-7.072, 6.898, 17.0], [-7.289, 1.197, 16.999], [-9.046, 3.485, 16.998], [-1.817, 0.066, 17.019], [-1.582, 5.771, 17.016], [-3.566, 2.35, 16.991], [-5.316, 4.608, 16.998], [-8.697, 5.595, 17.008], [-10.464, 7.897, 17.028], [-1.449, 2.195, 17.009], [-4.966, 6.741, 17.0], [-3.206, 4.47, 16.997], [-5.179, 1.03, 17.01], [-6.94, 3.313, 17.006], [-6.297, 7.512, 18.486], [-6.516, 1.804, 18.488], [-8.274, 4.092, 18.49], [-1.029, 0.677, 18.499], [-10.031, 6.383, 18.5], [-2.785, 2.947, 18.487], [-4.538, 5.223, 18.485], [-3.131, 0.831, 18.502], [-4.885, 3.11, 18.5], [-6.644, 5.394, 18.495], [-8.624, 1.982, 18.499], [-8.4, 7.682, 18.498], [-1.154, 4.264, 18.49], [-2.915, 6.548, 18.499], [-7.075, 6.893, 19.981], [-7.294, 1.198, 19.985], [-9.055, 3.486, 19.988], [-1.813, 0.062, 19.994], [-1.583, 5.771, 19.987], [-3.563, 2.343, 19.992], [-5.312, 4.618, 19.988], [-8.705, 5.597, 19.98], [-10.465, 7.895, 19.978], [-1.454, 2.181, 19.972], [-4.971, 6.736, 19.978], [-3.212, 4.46, 19.972], [-5.187, 1.02, 19.981], [-6.948, 3.31, 19.974], [-6.292, 7.503, 21.468], [-6.523, 1.806, 21.477], [-8.28, 4.095, 21.476], [-1.021, 0.675, 21.469], [-10.037, 6.382, 21.476], [-2.784, 2.956, 21.473], [-4.532, 5.224, 21.478], [-3.139, 0.813, 21.488], [-4.899, 3.105, 21.474], [-6.64, 5.385, 21.47], [-8.633, 1.982, 21.472], [-8.407, 7.682, 21.466], [-1.165, 4.258, 21.462], [-2.916, 6.533, 21.467]]}}], "notes_on_the_results": {"notes": ["the search could add or remove atoms at the chemical potentials given, as if from a reservoir, and the interface energy includes what that gained; had the two crystals been their only source, with pure elements left over, the same cells would give 2.00 J/m², or less if those elements reacted in turn"]}, "run_times": ["structure search with the learned potential PET-MAD, 8 runs (128 to 300 atoms): 526 to 1,501 s each on 16 vCPUs (AMD EPYC, Intel Xeon).", "r²SCAN relaxation in our DFT code, 4 runs (128 to 300 atoms): 139 to 229 s each on 16 vCPUs (AMD EPYC).", "r²SCAN single point in our DFT code (244 atoms): 3,366 s on 16 vCPUs (Intel Xeon).", "r²SCAN single point in our DFT code, 2 runs (128 to 267 atoms): 179 to 335 s each on 16 vCPUs (AMD EPYC).", "r²SCAN single point in our DFT code (300 atoms): 464 s on 60 vCPUs (Intel Xeon)."]}